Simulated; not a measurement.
{"formula": "Sr2CoIr", "space_group": "R3m", "property": "Bader charges", "method": {"name": "r²SCAN+rVV10, with Bader's analysis of the density", "program": "our DFT code", "known_error": "In our tests on over 100 crystals, our DFT code's and VASP's mean charges of an element differed by 0.01 e in the median, and by about 0.3 e at most, in perchlorates, where our DFT code's match a calculation with all the electrons."}, "notes": ["A Bader charge is not an oxidation state: in a salt it's usually smaller, and in an alloy it also counts how the atoms share the space.", "Our own script averages the atoms' charges, and gives any maximum of the density on a bond between two like atoms of a non-metal or metalloid to those atoms.", "Electrons between the atoms, as in an electride, count as an atom's unless the density has a maximum there.", "The values leave out spin–orbit coupling.", "The remaining notes are on the crystal's structure and ground state.", "r²SCAN puts the magnetic metals Cr, Fe and Co too low in energy beside many of their compounds, so one that has been made can seem unstable, most of all where that element is among its competing phases.", "r²SCAN+rVV10 can give a metal moments that are too large, or that the real one lacks, and can choose the wrong order."], "caution": "The crystal's structure or ground state is in some doubt; see the notes after the results.", "structure": {"cell": {"a": 4.109, "c": 24.706}, "sites": [["Sr", "3a", 0, 0, 0], ["Sr", "3a", 0, 0, 0.1713], ["Co", "3a", 0, 0, 0.4189], ["Ir", "3a", 0, 0, 0.7524]], "relaxed_in": "r²SCAN+rVV10", "starting_structure": "a calculated one from the Alexandria database"}, "values": {"mean_charges_e": {"Sr": 0.94, "Co": -0.28, "Ir": -1.59}, "mean_basin_volumes_Å3": {"Sr": 34.6, "Co": 19.1, "Ir": 32.2}}, "ground_state": {"method": "r²SCAN+rVV10", "program": "our DFT code", "energy_above_hull_meV_per_atom": 47, "magnetic_order": "antiferromagnetic"}, "notes_on_the_results": {"notes": ["The remaining notes are on the crystal's structure and ground state.", "Against the structure on which the magnetic orders were first compared, the lowest one's relaxation strains the crystal by up to 2.1%."]}, "run_times": {"this_property": ["Our DFT code, r²SCAN+rVV10 single point with Bader charges (8 atoms, 1,024 k-points, spin-polarised): 53 s on 16 vCPUs (AMD EPYC)."]}}